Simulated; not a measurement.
{"formula": "Fe3Al13", "space_group": "R3c", "property": "surface energy and work function", "of": {"face": "(1 0 -1 1)", "terminations": ["Al, with FeAl3 at 0.21 Å beneath it as cut", "3 Al, with Fe at 0.20 Å beneath it as cut"]}, "method": {"name": "r²SCAN on a slab", "program": "dft", "known_error": "In our r²SCAN tests, work functions were 0.2 eV too low on average and up to 0.7 (37 faces of 16 crystals), and five elements' mean surface energies within 21% of measurement; compounds' are untested."}, "notes": ["The slab has no spin, so any moment that Fe would take up at the face is left out.", "The surface stress is rough: in our test on one face of a metal, it went from 0.8 to 1.9 N/m with the mesh and the thickness.", "The cut breaks 32.8 Al–Al (2.64 to 3.20 Å) and 15.7 Fe–Al (2.44 to 3.01 Å) bonds per nm², for the two new faces together.", "The slab's two sides differ, so its energy and stress are their means, and any pair of numbers is in the order of the terminations.", "The slab is bare and stoichiometric. A learned potential (PET-OMat) chose its cut and starting positions, from which r²SCAN relaxed it, with its middle held. A reconstruction may have been missed, and no other thickness was tried.", "The remaining notes are on the crystal's structure and ground state.", "r²SCAN puts the magnetic metals Cr, Fe and Co too low in energy beside many of their compounds, so one that has been made can seem unstable, most of all where that element is among its competing phases."], "values": {"mean_surface_energy_J_per_m2": 1.39, "work_function_eV": [4.4, 4.35], "mean_tensile_surface_stress_averaged_over_directions_N_per_m": 2.3, "outer_atoms_move_out_from_slab_middle_A": [{"Al": 0.0}, {"Al": {"least": -0.05, "greatest": 0.11}}]}, "structure": {"cell": {"a": 14.385, "c": 7.644}, "sites": [["Fe", "18b", 0.001, 0.1736, 0], ["Al", "6a", 0, 0, 0.4895], ["Al", "18b", 0.0012, 0.3611, 0.497], ["Al", "18b", 0.0317, 0.1818, 0.3317], ["Al", "18b", 0.1668, 0.3348, 0.0833], ["Al", "18b", 0.1743, 0.0292, 0.6693]], "relaxed_in": "r²SCAN", "starting_structure": "a calculated one from the Open Quantum Materials Database", "slab": {"atoms": 64, "thickness_A": 13.0, "surface_cell": {"a": 8.69, "b": 8.69, "gamma": 111.8}}}, "ground_state": {"method": "r²SCAN", "program": "dft", "energy_above_hull_meV_per_atom": 15, "magnetic_order": "none"}, "notes_on_the_results": {"notes": ["Another cut of this face gives 1.39 J/m², as the mean of its two sides."]}, "run_times": {"this_property": ["The learned potential PET-OMat, first guess at the structure, which DFT may not use (32 atoms): 13 s on 4 vCPUs (AMD EPYC).", "The learned potential PET-OMat, screening and relaxations of candidate slabs, 4 runs: from 62 s (at most 112 atoms, 1 face) to 4.9 min (at most 200 atoms, 7 faces) on 16 vCPUs, summing to 10 min.", "r²SCAN relaxation in a fixed cell, 6 runs (cell with vacuum): from 72 s (64 atoms, 25 k-points, 8 steps) to 2.9 min (64 atoms, 25 k-points, 5 steps) on 16 vCPUs, summing to 11 min.", "r²SCAN relaxation in a fixed cell (64 atoms, 25 k-points, cell with vacuum, 5 steps): 7 s on one H100 GPU.", "r²SCAN single point, 2 runs: 6 s (64 atoms, 49 k-points, cell with vacuum) and 7 s (32 atoms, 560 k-points) on one H100 GPU.", "r²SCAN single point, 7 runs: from 64 s (32 atoms, 490 k-points) to 4.7 min (64 atoms, 56 k-points, cell with vacuum) on 16 vCPUs, summing to 16 min.", "r²SCAN single point (32 atoms, 504 k-points): 4.3 min on 4 vCPUs (Intel Xeon 6975P-C).", "Together these used 10 vCPU-hours and 20 s of an H100.", "These runs were for 7 cuts of its faces together."]}}